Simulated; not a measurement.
{"formula": "Cs4Mg2PbSn", "space_group": "Amm2", "property": "Mössbauer parameters", "of": {"nucleus": "119Sn"}, "method": {"name": "r²SCAN", "program": "dft", "known_error": "In our tests its isomer shifts missed 27 measured ones by 0.12 mm/s on average, and its splittings were typically a quarter off, and too large for tin(II)."}, "notes": ["The parameters are for atoms at rest. Velocities are for the γ ray of 23.87 keV. The splitting has the sign of eQVzz, for the excited level's tabulated quadrupole moment Q of −132 mb (Stone, IAEA, INDC(NDS)-0833, 2021).", "The isomer shift is against CaSnO₃ or SnO₂, from the density at the nucleus by a straight line that is fitted to the measured shifts of 27 sites. How well it ranks similar crystals hasn't been tested.", "Spin–orbit coupling is left out, which can move the gradients at and beside Pb and Sn. In our tests it moved some heavy elements' by next to nothing, and Bi's in Bi₂Se₃ by over half.", "The remaining notes are on the crystal's structure and ground state.", "Without spin–orbit coupling, the gap in r²SCAN of a compound of Pb, Bi or Po can be far wider than the real one, as it is in PbTe and Bi₂Te₃."], "structure": {"cell": {"a": 6.953, "b": 12.219, "c": 9.142}, "sites": [["Cs", "4d", 0, 0.1669, 0], ["Cs", "4e", 0.5, 0.1688, 0.2738], ["Mg", "4c", 0.2513, 0, 0.6402], ["Pb", "2a", 0, 0, 0.3969], ["Sn", "2b", 0.5, 0, 0.8794]], "relaxed_in": "r²SCAN", "starting_structure": "a calculated one from the Open Quantum Materials Database"}, "values": {"sites": {"Sn": {"isomer_shift_mm_per_s": 2.08, "quadrupole_splitting_mm_per_s": -0.32, "Vzz_1e21_V_per_m2": 3.55, "asymmetry": 0.67, "Vzz_axis": "along c"}}}, "ground_state": {"method": "r²SCAN", "program": "dft", "energy_above_hull_meV_per_atom": 0, "magnetic_order": "none"}, "notes_on_the_results": {"notes": ["By Löwdin's projections, Sn's valence shell holds 1.63 s and 3.64 p electrons, of which the p orbital along the axis of Vzz holds 1.20 electrons, and the two across it 1.22 each on average. These counts move charge from anions to cations, so they compare only between sites with like neighbours, and to about 0.03 electron. In our tests an imbalance of under 0.2 electron followed the gradient poorly. In a few test crystals an s electron was worth about +3.6 mm/s of shift, and a p electron −0.4."]}, "run_times": {"this_property": ["r²SCAN single point with electric field gradients (8 atoms, 96 k-points): 11 s on 4 vCPUs (AMD EPYC).", "r²SCAN single point (8 atoms, 96 k-points): 16 s on 4 vCPUs (AMD EPYC).", "Together these used 1.8 vCPU-minutes."]}}